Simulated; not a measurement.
{"what": "The passage of one In atom through monolayer 1H-MoSe₂ with O in place of one Se of the upper face.", "series": ["Metals through monolayer 1H-MoSe₂ with O in place of one Se of the upper face (the metal changes)", "In through openings in monolayer 1H-MoSe₂ (the opening changes)", "In through sheets with O in place of one chalcogen of the upper face (the sheet changes)"], "method": "Plane-wave PAW DFT in our DFT code, with a smooth cutoff about 540 eV, Gaussian smearing of 0.01 eV, a dipole correction and a search for lower electronic states at each minimum and top. Structures, and every value that names no other method, are from r²SCAN+rVV10 on Γ alone, at its own lattice constant. The values of HSE06+rVV10, rev-vdW-DF2, RPBE are single points at those structures, and not their own minima or saddles. HSE06's rVV10 has our DFT code's own fitted damping. RPBE has no dispersion. Each value under energies includes the change that r²SCAN+rVV10 gave on a Γ-centred 3×3 k-mesh. The periodic cell is neutral, with one guest, and the sheet free-standing, with no substrate, metal film or field. Energies are static, with no zero-point or thermal terms, and with collinear spin and no spin–orbit coupling.", "search": "The learned potential PET-MAD-S 1.6 proposed the structures: it dropped the atom on up to ten spots of each face (or of one, where they're alike) and put it at 16 random places in the sheet, all within 2.5 Å of the defect's middle, and relaxed 14 ways through, of which 2 had their minima relaxed in DFT. The minima and tops given here were then relaxed in r²SCAN+rVV10, with every atom free and the cell fixed, the tops by a climbing elastic band. The atom was also dropped into the widest channel in r²SCAN+rVV10 itself. The path is the lowest over all those hops, which may be joined through copies by symmetry. Hops that looked far lower than the highest weren't climbed. No path was tried on which the atom stays behind in place of one of the sheet's, so a lower route may exist.", "lab_check": "The barriers are unchecked, as we found no measured one for a metal's passage through a known opening. Against related measurements, mostly on supported sheets or bulk crystals, r²SCAN+rVV10 missed two of our marks. Taking a top under the free atom's energy plus 0.3 eV as passable, it gave 4 of 5 reported outcomes (3 of them inferred with DFT's help), but not the only one that was blocked, Au at bilayer silica. For K on graphene it gave a binding 46% (0.46 eV) stronger, and a height just over 7% lower, than those on graphite, against marks of 25% and 7%. It met our marks on 6 bond lengths in graphene's holes (1.2% off on average; 4 are EXAFS fits of N-doped carbon powders) and on adatoms' sites and magnetism (5 of 6 right, but not Co's site).", "known_errors": "The search can miss a lower path or minimum. A second one, with other random starts and twice the effort, moved 5 of 58 random cases' barriers by over 0.1 eV: one down by 0.4 eV (53%), and four up by 8 to 14%. Another learned potential led DFT to a barrier over 0.1 eV lower in 2 of 27 (by 4 to 5%), and to such a deeper minimum in 1 of 28 (by 7% of its binding). Cells about twice as large moved 10 barriers by 0.05 eV on average (1.5% of their mean, but 45% of the smallest), and their binding energies by up to 7%, though the cases that depend most on the k-mesh weren't among them. In 4 cases VASP, on the same structures, differed by up to 0.02 eV in the barrier (at most 8%) and up to 0.13 eV in the binding energy (29% of that one).", "definitions": "A minimum counts if the guest has pulled none of the sheet's atoms from its place and lies within 3.3 Å of the defect's axis, or else only where no other was found. A landing is the lowest such one that an atom dropped from that side relaxed into, which can lie within the sheet, or at which the proposed paths stopped at over 2.2 Å from the middle on that side, if the way from there has the same top. A barrier is the path's top over that landing, so it leaves out the energy to get away again afterwards. The binding energy is the free atom's and the empty sheet's, less that of the deepest minimum that counts, which needn't lie on the path. A height is over the sheet's middle plane, as that lies about the atom. The solid metal is tetragonal In.", "empty_sheet": {"cell": "Mo27Se53O1", "unstrained_lattice_constant_A": 3.304, "faces_are_alike": false, "widest_straight_channel_radius_to_the_nuclei_A": 1.83, "cell_moment_muB": {"r²SCAN+rVV10": 0.0, "HSE06+rVV10": 0.0, "rev-vdW-DF2": 0.0, "RPBE": 0.0}, "highest_filled_and_lowest_empty_level_from_the_upper_vacuum_eV": {"r²SCAN+rVV10": [-5.63, -4.09], "HSE06+rVV10": [-5.86, -3.95]}, "about": "This is the lowest form that was found from starts near the plain cut. One whose atoms have hopped to other sites could be lower.", "largest_move_as_the_opening_relaxed_A": 0.25}, "free_atom_moment_muB": {"r²SCAN+rVV10": 1.0, "HSE06+rVV10": 1.0, "rev-vdW-DF2": 1.0, "RPBE": 1.0}, "energies": {"barrier_from_above_eV": {"r²SCAN+rVV10": 5.25, "HSE06+rVV10": 4.8, "rev-vdW-DF2": 5.34, "RPBE": 5.42}, "barrier_from_below_eV": {"r²SCAN+rVV10": 4.71, "HSE06+rVV10": 4.3, "rev-vdW-DF2": 4.86, "RPBE": 5.14}, "binding_energy_eV": {"r²SCAN+rVV10": 1.8, "HSE06+rVV10": 1.9, "rev-vdW-DF2": 1.58, "RPBE": 0.82}, "top_over_the_free_atom_eV": {"r²SCAN+rVV10": 3.45, "HSE06+rVV10": 2.9, "rev-vdW-DF2": 3.75, "RPBE": 4.6}, "deepest_minimum_over_the_solid_metal_eV": {"r²SCAN+rVV10": 0.85}, "top_over_the_solid_metal_eV": {"r²SCAN+rVV10": 6.09}, "deepest_minimum_over_an_adatom_on_the_perfect_sheet_eV": {"r²SCAN+rVV10": -0.59, "HSE06+rVV10": -0.57, "rev-vdW-DF2": -0.52, "RPBE": -0.34}, "top_over_an_adatom_on_the_perfect_sheet_eV": {"r²SCAN+rVV10": 4.66, "HSE06+rVV10": 4.22, "rev-vdW-DF2": 4.82, "RPBE": 5.08}}, "agreement": {"barrier_from_above": "The 4 functionals span 0.62 eV (12% of r²SCAN+rVV10's value), and agree on the sign.", "binding_energy": "The 4 functionals span 1.08 eV (60% of r²SCAN+rVV10's value), and agree on the sign.", "top_over_the_free_atom": "The 4 functionals span 1.70 eV (49% of r²SCAN+rVV10's value), and agree on the sign."}, "rates": {"about": "log₁₀ of the passages a second of an atom at the upper landing, by Arrhenius's law with an assumed, and not calculated, attempt frequency of 10¹³ per second. It leaves out getting away on the far side, and the atom's leaving by easier ways.", "at_100_C": {"r²SCAN+rVV10": -57.9, "HSE06+rVV10": -51.8, "rev-vdW-DF2": -59.1, "RPBE": -60.2, "spread_in_decades": 8.4}, "at_400_C": {"r²SCAN+rVV10": -26.3, "HSE06+rVV10": -22.9, "rev-vdW-DF2": -27.0, "RPBE": -27.6, "spread_in_decades": 4.6}}, "landing_from_above": {"height_A": 3.28, "nearest_neighbours_A": {"O": [2.24]}, "guest_hirshfeld_moment_muB": 0.0, "guest_bader_charge_e": 0.79, "largest_move_of_a_sheet_atom_A": 0.04, "cell_moment_muB": {"r²SCAN+rVV10": 1.0, "HSE06+rVV10": 1.0, "rev-vdW-DF2": 1.0, "RPBE": 1.0}, "about_the_moments": "On the finer k-mesh r²SCAN+rVV10 gives the cell 0.78 μB, so these moments, and the splitting of any levels, come partly from the coarser one.", "highest_filled_and_lowest_empty_level_from_the_upper_vacuum_eV": {"r²SCAN+rVV10": [-3.96, -3.85], "HSE06+rVV10": [-4.11, -3.72]}}, "landing_from_below": {"height_A": -3.89, "nearest_neighbours_A": {"Se": [2.95, 2.95, 2.99]}, "guest_hirshfeld_moment_muB": 0.02, "guest_bader_charge_e": 0.65, "largest_move_of_a_sheet_atom_A": 0.07, "cell_moment_muB": {"r²SCAN+rVV10": 1.0, "HSE06+rVV10": 1.0, "rev-vdW-DF2": 1.0, "RPBE": 1.0}, "highest_filled_and_lowest_empty_level_from_the_upper_vacuum_eV": {"r²SCAN+rVV10": [-4.27, -4.11], "HSE06+rVV10": [-4.52, -3.98]}}, "top_of_the_path": {"height_A": -1.14, "nearest_neighbours_A": {"Se": [2.39, 2.56, 2.77], "Mo": [2.62, 2.83, 3.1]}, "guest_hirshfeld_moment_muB": 0.06, "guest_bader_charge_e": 0.78, "sheet_bonds_opened": ["Mo–Se from 2.54 to 3.35 Å", "Mo–Se from 2.52 to 4.78 Å"], "sheet_bonds_made": ["Mo–Se from 4.05 to 2.74 Å", "Mo–Se from 4.08 to 2.66 Å"], "largest_move_of_a_sheet_atom_A": 1.41, "cell_moment_muB": {"r²SCAN+rVV10": 1.0, "HSE06+rVV10": 1.0, "rev-vdW-DF2": 1.0, "RPBE": 1.0}, "highest_filled_and_lowest_empty_level_from_the_upper_vacuum_eV": {"r²SCAN+rVV10": [-4.99, -4.59], "HSE06+rVV10": [-5.28, -4.45]}, "energy_of_bending_the_sheet_alone_eV": 6.08}, "path": {"about": "From above to below, in r²SCAN+rVV10, without the finer mesh. Energies count from the landing from above, and the images' include the smearing's entropy.", "steps": [{"minimum_eV": 0.0, "height_A": 3.28, "nearest_neighbours_A": {"O": [2.24]}}, {"hop": "climbed", "top_eV": 5.03, "images_height_A": [3.28, 3.16, 2.99, 2.67, 1.99, 1.48, 0.96, 0.41, 0.01], "images_eV": [0.0, 0.36, 1.39, 3.2, 4.39, 4.93, 5.03, 4.84, 4.72], "images_cell_moment_muB": [1.0, 1.0, 1.0, 1.0, 1.0, 1.0, 1.0, 1.0, 1.0]}, {"minimum_eV": 4.72, "height_A": 0.01, "nearest_neighbours_A": {"Se": [2.5, 2.51], "Mo": [2.52, 2.72, 3.07, 3.07]}}, {"hop": "climbed", "top_eV": 5.32, "images_height_A": [0.01, 0.02, -0.59, -1.14, -1.56, -2.07, -2.8, -3.46, -3.89], "images_eV": [4.72, 4.88, 5.03, 5.32, 4.45, 3.99, 3.35, 1.29, 0.56], "images_cell_moment_muB": [1.0, 1.0, 1.0, 1.0, 1.0, 1.0, 1.0, 1.0, 1.0]}, {"minimum_eV": 0.56, "height_A": -3.89, "nearest_neighbours_A": {"Se": [2.95, 2.95, 2.99]}}], "crosses_this_far_from_the_axis_A": 2.7, "higher_paths_tops_eV": [5.42]}, "structures": {"about": "Cartesian positions in Å, from r²SCAN+rVV10, of the guest and of 24 of the sheet's atoms about its way.", "cell": [[14.866, 8.583, 0.0], [-14.866, 8.583, 0.0], [0.0, 0.0, 17.0]], "empty": ["Mo 3.28 -1.89 -0.03", "Mo 1.55 0.89 -0.09", "Se 3.20 0.01 1.62", "Se 3.30 0.01 -1.68", "Mo -1.55 0.89 -0.10", "O 0.00 0.00 0.93", "Se 0.00 0.00 -1.90", "Se -1.61 2.77 1.62", "Se -1.66 2.85 -1.68", "Mo 0.00 3.79 -0.03", "Se 1.61 2.77 1.62", "Se 1.66 2.85 -1.68", "Mo -1.63 -4.75 0.00", "Se 0.00 -5.70 1.67", "Mo -3.28 -1.90 -0.03", "Se -1.59 -2.78 1.62", "Se -1.64 -2.86 -1.68", "Mo 1.63 -4.75 0.00", "Mo 0.00 -1.78 -0.10", "Se 1.59 -2.78 1.62", "Se 1.64 -2.86 -1.68", "Mo -4.93 0.96 0.00", "Se -3.20 0.01 1.62", "Se -3.30 0.01 -1.68"], "landing_from_above": ["In -0.01 -0.41 3.15", "Mo 3.29 -1.89 -0.02", "Mo 1.58 0.91 -0.10", "Se 3.21 0.01 1.63", "Se 3.31 0.01 -1.69", "Mo -1.58 0.91 -0.10", "O 0.00 0.01 0.94", "Se 0.00 0.00 -1.88", "Se -1.61 2.78 1.62", "Se -1.67 2.86 -1.69", "Mo 0.00 3.79 -0.03", "Se 1.61 2.78 1.62", "Se 1.67 2.86 -1.69", "Mo -1.63 -4.77 0.01", "Se 0.00 -5.72 1.68", "Mo -3.29 -1.89 -0.02", "Se -1.61 -2.79 1.63", "Se -1.65 -2.87 -1.67", "Mo 1.63 -4.77 0.01", "Mo 0.00 -1.81 -0.09", "Se 1.61 -2.79 1.63", "Se 1.65 -2.87 -1.67", "Mo -4.93 0.96 0.01", "Se -3.22 0.01 1.63", "Se -3.31 0.01 -1.68"], "landing_from_below": ["In 0.00 -2.13 -3.98", "Mo 3.30 -1.87 -0.03", "Mo 1.57 0.91 -0.11", "Se 3.20 0.02 1.62", "Se 3.32 0.03 -1.70", "Mo -1.57 0.91 -0.11", "O 0.00 0.03 0.87", "Se 0.00 0.06 -1.94", "Se -1.61 2.77 1.61", "Se -1.67 2.87 -1.69", "Mo 0.00 3.79 -0.03", "Se 1.61 2.77 1.61", "Se 1.67 2.87 -1.69", "Mo -1.63 -4.80 0.00", "Se 0.00 -5.72 1.67", "Mo -3.30 -1.87 -0.03", "Se -1.58 -2.79 1.58", "Se -1.66 -2.89 -1.67", "Mo 1.63 -4.80 0.00", "Mo 0.00 -1.75 -0.12", "Se 1.58 -2.79 1.58", "Se 1.66 -2.89 -1.67", "Mo -4.93 0.96 0.00", "Se -3.20 0.02 1.62", "Se -3.32 0.03 -1.70"], "top_of_the_path": ["In -0.90 -1.69 -1.48", "Mo 3.58 -2.14 0.08", "Mo 1.55 1.35 -0.09", "Se 3.07 -0.04 1.63", "Se 3.21 -0.08 -1.53", "Mo -1.58 1.07 -0.23", "O 0.01 0.29 0.81", "Se 0.17 0.53 -2.15", "Se -1.63 2.79 1.59", "Se -1.69 3.04 -1.74", "Mo -0.01 3.91 -0.02", "Se 1.56 2.97 1.75", "Se 1.71 3.16 -1.73", "Mo -1.78 -4.92 -0.22", "Se -0.10 -5.67 1.58", "Mo -3.48 -1.96 -0.33", "Se -1.45 -2.78 1.00", "Se -2.27 -3.43 -2.38", "Mo 1.70 -4.88 0.00", "Mo 1.24 -1.12 -0.09", "Se 1.70 -2.90 1.66", "Se 1.84 -2.98 -1.67", "Mo -4.93 0.94 -0.06", "Se -3.15 -0.09 1.40", "Se -3.37 0.10 -1.86"]}, "run_times": ["relaxation with r²SCAN+rVV10 in our DFT code (3 atoms): 7 s on 8 vCPUs (AMD EPYC).", "starting structures, relaxed by the learned potential PET-MAD-S 1.6 (81 atoms): 52 s on 4 vCPUs (AMD EPYC).", "r²SCAN+rVV10 relaxations in our DFT code, with searches for lower electronic states, 13 runs (81 to 82 atoms): 172 to 1,342 s each on 16 vCPUs (AMD EPYC, AMD EPYC 9755).", "a search for resting places and paths, by the learned potential PET-MAD-S 1.6 (82 atoms): 1,455 s on 8 vCPUs (AMD EPYC).", "r²SCAN+rVV10 climbing elastic band in our DFT code, with a search for lower electronic states at its top, 4 runs (82 atoms): 2,892 to 6,044 s each on 16 vCPUs (AMD EPYC, Intel Xeon).", "single points in our DFT code, with searches for lower electronic states, by r²SCAN+rVV10, rev-vdW-DF2, RPBE, 5 runs (1 to 82 atoms): 516 to 1,931 s each on 16 vCPUs (AMD EPYC).", "HSE06+rVV10 single point in our DFT code, started from r²SCAN+rVV10's, with searches for lower electronic states, 3 runs (82 atoms): 85 to 111 s each on one H100.", "single points in our DFT code, with searches for lower electronic states, by r²SCAN+rVV10 (81 atoms): 1,079 s on 16 vCPUs (Intel Xeon).", "HSE06+rVV10 single point in our DFT code, started from r²SCAN+rVV10's, with searches for lower electronic states, 2 runs (1 to 81 atoms): 26 to 54 s each on one H200.", "r²SCAN+rVV10 relaxation of the solid metal in our DFT code (1 atoms): 36 s on 8 vCPUs (Intel Xeon)."]}